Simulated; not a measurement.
{"formula": "C5H3AgO3", "space_group": "P2_1/c", "property": "electric field gradients and quadrupole couplings", "method": {"name": "r²SCAN+rVV10", "program": "dft", "known_error": "In our tests on 74 crystals, 83 quadrupole couplings of various elements lay typically 10% from the measured ones, and within 25% four times in five, though small ones can be far off."}, "notes": ["The gradients are for atoms at rest. Vzz is the tensor's principal value of largest size. A coupling is the size of eQVzz/h, for the isotope's tabulated quadrupole moment Q (Stone, IAEA, INDC(NDS)-0833, 2021). A site's number counts its element's sites in the structure's order.", "Our tests had no ²H. Where water or a CH₃, NH₃ or NH₄ group turns, a measured coupling is an average, and can be far smaller.", "The remaining notes are on the crystal's structure and ground state.", "r²SCAN+rVV10 puts Cu's and Ag's filled d levels too high, so such a compound's gap is typically 0.6 to 1.1 eV too narrow, and can close."], "caution": "Some of these results are doubtful; see the notes after them.", "values": {"sites": {"Ag": {"Vzz_1e21_V_per_m2": -13.1, "asymmetry": 0.43}, "H1": {"Vzz_1e21_V_per_m2": 2.95, "asymmetry": 0.11, "isotope": "2H", "quadrupole_coupling_size_MHz": 0.204, "highest_NQR_line_MHz": 0.158}, "H2": {"Vzz_1e21_V_per_m2": 2.77, "asymmetry": 0.04, "isotope": "2H", "quadrupole_coupling_size_MHz": 0.192, "highest_NQR_line_MHz": 0.146}, "H3": {"Vzz_1e21_V_per_m2": 2.96, "asymmetry": 0.06, "isotope": "2H", "quadrupole_coupling_size_MHz": 0.205, "highest_NQR_line_MHz": 0.157}, "C1": {"Vzz_1e21_V_per_m2": -3.46, "asymmetry": 0.64}, "C2": {"Vzz_1e21_V_per_m2": 2.7, "asymmetry": 0.38}, "C3": {"Vzz_1e21_V_per_m2": 3.42, "asymmetry": 0.59}, "C4": {"Vzz_1e21_V_per_m2": 3.19, "asymmetry": 0.34}, "C5": {"Vzz_1e21_V_per_m2": 1.88, "asymmetry": 0.3}, "O1": {"Vzz_1e21_V_per_m2": 13.2, "asymmetry": 0.02, "Vzz_axis": "at 37° to its shortest bond (to C)", "isotope": "17O", "quadrupole_coupling_size_MHz": 8.17, "highest_NQR_line_MHz": 2.45}, "O2": {"Vzz_1e21_V_per_m2": -10.9, "asymmetry": 0.95, "Vzz_axis": "at 83° to its shortest bond (to C)", "isotope": "17O", "quadrupole_coupling_size_MHz": 6.76, "highest_NQR_line_MHz": 1.8}, "O3": {"Vzz_1e21_V_per_m2": -10.5, "asymmetry": 1.0, "isotope": "17O", "quadrupole_coupling_size_MHz": 6.52, "highest_NQR_line_MHz": 1.73}}}, "structure": {"cell": {"a": 5.621, "b": 16.903, "c": 6.39, "beta": 125.81}, "sites": [["Ag", "4e", 0.1967, 0.0023, 0.3606], ["H", "4e", -0.0132, 0.7176, 0.881], ["H", "4e", 0.1372, 0.1295, 0.0479], ["H", "4e", 0.4601, 0.2113, 0.503], ["C", "4e", 0.1877, 0.6918, 0.0413], ["C", "4e", 0.3671, 0.1447, 0.1577], ["C", "4e", 0.4436, 0.6251, 0.4028], ["C", "4e", 0.4734, 0.5782, 0.6094], ["C", "4e", 0.4659, 0.6877, 0.1067], ["O", "4e", 0.1701, 0.6543, 0.2186], ["O", "4e", 0.2395, 0.5631, 0.5877], ["O", "4e", 0.271, 0.0562, 0.7085]], "relaxed_in": "r²SCAN+rVV10", "starting_structure": "a measured one from the Crystallography Open Database"}, "ground_state": {"method": "r²SCAN+rVV10", "program": "dft", "energy_above_hull_meV_per_atom": 294, "magnetic_order": "none"}, "notes_on_the_results": {"notes": ["By Löwdin's projections, O1's p orbital along the axis of Vzz holds 1.28 electrons, and the two across it 1.66 each on average; O2's p orbital along the axis of Vzz holds 1.80 electrons, and the two across it 1.53 each on average; O3's p orbital along the axis of Vzz holds 1.80 electrons, and the two across it 1.53 each on average. These counts move charge from anions to cations, so they compare only between sites with like neighbours, and to about 0.03 electron. In our tests such counts followed large changes of a gradient, but not always those of about 10%.", "Where the asymmetry is near 1, Vzz's sign and axis say little.", "The remaining notes are on the crystal's structure and ground state.", "Its volume ends 6% smaller than in the measured structure from which it began. The calculation leaves out thermal and zero-point expansion."]}, "run_times": {"this_property": ["r²SCAN+rVV10 single point with electric field gradients (48 atoms, 88 k-points): 26 s on 16 vCPUs (AMD EPYC).", "r²SCAN+rVV10 single point (48 atoms, 88 k-points): 33 s on 16 vCPUs (AMD EPYC).", "Together these used 16 vCPU-minutes."]}}